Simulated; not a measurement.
{"formula": "La6SnO12", "space_group": "P-1", "property": "electric field gradients and quadrupole couplings", "method": {"name": "r²SCAN", "program": "dft", "known_error": "In our tests on 74 crystals, none a known magnet or with a U, 83 quadrupole couplings lay typically 10% from the measured ones, but small ones can be far off, and in four salts with nearly degenerate d orbitals Fe's Mössbauer splittings were mostly 1.6 to 3 times too large."}, "notes": ["The gradients are for atoms at rest. Vzz is the tensor's principal value of largest size. A coupling is the size of eQVzz/h, for the isotope's tabulated quadrupole moment Q (Stone, IAEA, INDC(NDS)-0833, 2021). A site's number counts its element's sites in the structure's order.", "Spin–orbit coupling is left out, which can move the gradients at and beside Sn. In our tests it moved some heavy elements' by next to nothing, and Bi's in Bi₂Se₃ by over half.", "The gradients are those of the magnetic state, whose order, uneven filling of the orbitals or slight distortion can give a site a gradient or an asymmetry that the structure's symmetry forbids. Where it makes a site's atoms differ, the largest is given. An NQR line leaves out the hyperfine field of that order, which would split it.", "The remaining notes are on the crystal's structure and ground state.", "r²SCAN can give a metal moments that are too large, or that the real one lacks, and can choose the wrong order."], "caution": "Some of these results are doubtful; see the notes after them.", "structure": {"cell": {"a": 6.751, "b": 6.876, "c": 6.976, "alpha": 98.77, "beta": 101.66, "gamma": 96.58}, "sites": [["La", "2i", 0.1485, 0.6087, 0.2816], ["La", "2i", 0.2964, 0.1346, 0.5983], ["La", "2i", 0.3887, 0.7028, 0.8574], ["Sn", "1a", 0, 0, 0], ["O", "2i", 0.0428, 0.7016, 0.9369], ["O", "2i", 0.0597, 0.9579, 0.2951], ["O", "2i", 0.1539, 0.4405, 0.5751], ["O", "2i", 0.2991, 0.0621, 0.9538], ["O", "2i", 0.4122, 0.8216, 0.5606], ["O", "2i", 0.4565, 0.5988, 0.1802]], "relaxed_in": "r²SCAN", "starting_structure": "a calculated one from the Alexandria database"}, "values": {"sites": {"La1": {"Vzz_1e21_V_per_m2": 13.2, "asymmetry": 0.76, "Vzz_axis": "at 62° to its shortest bond (to O)", "isotope": "139La", "quadrupole_coupling_size_MHz": 65.7, "highest_NQR_line_MHz": 13.2}, "La2": {"Vzz_1e21_V_per_m2": 10.3, "asymmetry": 0.79, "Vzz_axis": "at 69° to its shortest bond (to O)", "isotope": "139La", "quadrupole_coupling_size_MHz": 51.5, "highest_NQR_line_MHz": 10.3}, "La3": {"Vzz_1e21_V_per_m2": -10.3, "asymmetry": 0.83, "Vzz_axis": "towards a neighbouring O", "isotope": "139La", "quadrupole_coupling_size_MHz": 51.3, "highest_NQR_line_MHz": 10.2}, "Sn": {"Vzz_1e21_V_per_m2": 9.39, "asymmetry": 0.16}, "O1": {"Vzz_1e21_V_per_m2": 5.32, "asymmetry": 0.09, "isotope": "17O", "quadrupole_coupling_size_MHz": 3.29, "highest_NQR_line_MHz": 0.985}, "O2": {"Vzz_1e21_V_per_m2": 5.4, "asymmetry": 0.98, "isotope": "17O", "quadrupole_coupling_size_MHz": 3.34, "highest_NQR_line_MHz": 0.886}, "O3": {"Vzz_1e21_V_per_m2": 11.5, "asymmetry": 0.11, "isotope": "17O", "quadrupole_coupling_size_MHz": 7.13, "highest_NQR_line_MHz": 2.13}, "O4": {"Vzz_1e21_V_per_m2": 6.73, "asymmetry": 0.91, "isotope": "17O", "quadrupole_coupling_size_MHz": 4.16, "highest_NQR_line_MHz": 1.12}, "O5": {"Vzz_1e21_V_per_m2": -1.36, "asymmetry": 0.51, "isotope": "17O", "quadrupole_coupling_size_MHz": 0.844, "highest_NQR_line_MHz": 0.242}, "O6": {"Vzz_1e21_V_per_m2": -1.35, "asymmetry": 0.63, "isotope": "17O", "quadrupole_coupling_size_MHz": 0.833, "highest_NQR_line_MHz": 0.234}}}, "ground_state": {"method": "r²SCAN", "program": "dft", "energy_above_hull_meV_per_atom": 99, "magnetic_order": "ferromagnetic"}, "notes_on_the_results": {"notes": ["At Sn, O1, O2, O3, O4, O5 and O6, a coarser mesh of k-points may change the gradient by up to a quarter, or by 0.04 × 10²¹ V/m² where it is small.", "Where the asymmetry is near 1, Vzz's sign and axis say little.", "The remaining notes are on the crystal's structure and ground state.", "The crystal's relaxation began in space group R-3 with 19 atoms in the primitive cell, and didn't keep that symmetry.", "The crystal's carriers and moments are those of holes in its anions' p bands. A functional without exact exchange spreads such holes too far, and so can a hybrid on the same symmetric structure. A real crystal would probably trap them, on single anions or in bonds between two, and not be a magnetic metal."]}, "run_times": {"this_property": ["r²SCAN single point with electric field gradients, 2 runs (38 atoms, spin-polarised): 5.7 min (108 k-points) and 7.7 min (180 k-points) on 16 vCPUs (Intel Xeon)."]}}